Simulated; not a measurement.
{"material": "amorphous Sb₁₆Sn₉Se₇₅", "nominal_atomic_percent": {"Sb": 16.0, "Se": 75.0, "Sn": 9.0}, "how_its_cells_were_made": "A learned potential (a NEP) cooled 6 melts of about 100 atoms (starting temperature 1200 K) at 0.7 K/ps, under 0.3 GPa, and another, PET-MAD, annealed them. VASP, in r²SCAN+rVV10 without spin, then relaxed each glass's atoms and volume at 0 K. The melts were cooled under a load, which was chosen to bring six trial glasses near their measured densities. So fast a quench leaves more disorder than a real glass has, and the composition may really crystallise or unmix.", "cell": "Number 6 of 6. One cell's values scatter about the glass's.", "atoms_in_the_cell": {"Sb": 16, "Se": 75, "Sn": 9}, "structure": {"method": "A learned potential's quench, last relaxed in r²SCAN+rVV10 by our DFT code.", "cubic_cell_side_angstrom": 14.323, "positions_angstrom": {"Sb": [[0.88, 0.8, 1.27], [1.01, 4.95, 3.93], [4.27, 10.51, 13.05], [9.34, 8.44, 13.18], [6.32, 3.09, 9.26], [7.98, 2.03, 1.2], [8.77, 5.61, 4.74], [13.0, 8.41, 9.83], [6.11, 7.77, 11.19], [12.13, 1.39, 3.8], [12.65, 4.23, 11.75], [1.96, 4.93, 0.08], [13.06, 7.42, 13.26], [1.18, 14.26, 10.64], [11.99, 5.07, 2.09], [11.79, 9.55, 2.91]], "Se": [[11.21, 6.67, 4.58], [13.57, 0.92, 9.16], [4.06, 2.13, 11.16], [10.31, 14.22, 2.59], [3.33, 6.0, 2.08], [6.16, 12.4, 8.54], [1.57, 10.41, 13.76], [3.54, 7.81, 5.31], [5.32, 1.76, 6.92], [7.57, 13.32, 10.16], [1.67, 2.89, 7.79], [4.62, 5.18, 8.81], [2.72, 14.11, 8.5], [0.61, 3.01, 11.87], [7.6, 12.8, 3.93], [8.36, 14.26, 5.57], [11.06, 11.15, 10.23], [1.54, 6.26, 10.22], [2.55, 2.86, 4.2], [13.55, 7.13, 1.47], [5.6, 7.36, 13.76], [1.15, 8.29, 12.68], [5.89, 11.54, 5.06], [0.18, 11.0, 5.39], [2.23, 6.08, 6.29], [6.96, 1.08, 13.13], [4.2, 5.78, 12.63], [0.97, 8.91, 8.66], [11.14, 3.13, 10.04], [6.99, 10.03, 1.53], [11.64, 8.54, 7.62], [8.54, 6.99, 2.44], [4.0, 9.26, 10.8], [5.76, 1.33, 2.93], [10.44, 2.99, 13.98], [14.21, 3.6, 1.54], [8.38, 1.01, 9.18], [7.73, 9.9, 11.57], [9.78, 12.89, 13.3], [4.33, 13.5, 0.26], [9.2, 10.38, 0.82], [10.04, 7.1, 10.67], [6.78, 4.36, 0.91], [11.68, 9.63, 13.18], [13.21, 11.36, 1.66], [10.55, 10.88, 4.73], [3.97, 12.0, 3.83], [10.32, 5.34, 0.03], [14.04, 8.99, 4.32], [9.17, 3.36, 6.64], [6.35, 7.8, 7.69], [10.81, 12.42, 8.29], [13.98, 14.3, 6.99], [4.11, 12.95, 12.25], [0.33, 11.79, 10.84], [13.5, 3.77, 5.49], [13.65, 5.71, 9.58], [7.51, 4.42, 11.52], [13.34, 0.35, 13.82], [10.7, 0.11, 11.79], [0.32, 11.18, 8.51], [3.4, 2.71, 0.32], [9.24, 3.4, 3.41], [2.27, 12.84, 1.2], [7.3, 8.74, 3.48], [3.91, 9.85, 2.62], [3.91, 12.17, 9.2], [8.15, 9.25, 7.18], [8.28, 4.66, 8.35], [14.26, 14.27, 3.51], [1.79, 9.56, 1.87], [5.8, 4.77, 4.76], [11.75, 0.23, 6.17], [12.57, 5.75, 6.32], [4.31, 8.97, 7.17]], "Sn": [[5.55, 3.4, 13.02], [4.63, 3.72, 2.58], [2.48, 3.82, 9.99], [7.17, 2.29, 5.08], [9.49, 9.23, 9.42], [3.79, 3.88, 6.54], [9.11, 2.22, 11.6], [12.22, 10.97, 6.67], [11.67, 13.16, 0.73]]}}, "density": {"method": "The volume that VASP's r²SCAN+rVV10 gave after the learned potential's quench.", "known_error": "It was about 4% under the measured density in 32 chalcogenide glasses and films.", "g_per_cm3": 5.05}, "thermal_conductivity": {"method": "Calculated by the harmonic theory of Allen and Feldman, in r²SCAN+rVV10 without spin, by our plane-wave PAW DFT code. That relaxed the cell's atoms again at its volume, to 0.003 eV/Å, and found its force constants by perturbation theory, at 300 eV and Γ. They were interpolated to 4×4×4 wavevectors, with the long-ranged forces of the Born charges. A mode's diffusivity sums its couplings to the others by the heat flux, and we gave that sum's delta function a Gaussian's standard deviation of 0.35 meV, which is four spacings of the lower half of the modes. The modes have Bose–Einstein statistics, and the structure is frozen at every temperature. Anharmonicity, the long free paths of sound waves, any electrons' heat and a film's interfaces are left out.", "known_error": "It usually reads low, and it failed its check on changes. For about 35 chalcogenide glasses and films at room temperature, it gave a median of about 0.75 of the measured value, and 0.6 to 1.15 for eight in ten. Most bulk selenides read about 0.7, as did Ge₂Sb₂Te₅, the best-measured film, while one laboratory's films and two Te-rich glasses mostly read high. It followed the changes among bulk Ge–Ga–Se glasses, but among like tellurides it did worse than assuming none. Other temperatures are unchecked, and many such glasses soften or crystallise below 600 K.", "at_300_k_w_per_m_k": 0.178, "along_x_y_and_z_at_300_k_w_per_m_k": [0.186, 0.147, 0.202], "by_temperature_w_per_m_k": {"100 K": 0.161, "150 K": 0.171, "200 K": 0.175, "250 K": 0.177, "300 K": 0.178, "400 K": 0.179, "500 K": 0.18, "600 K": 0.18}}, "run_times": ["r²SCAN+rVV10 relaxation, perturbation theory with a field and Allen–Feldman sums in our DFT code (100 atoms): 1,111 s on 16 vCPUs (AMD EPYC)."]}